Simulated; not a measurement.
{"formula": "Be(H2PO2)2", "space_group": "P4_12_12", "property": "phonon spectrum", "method": {"name": "harmonic phonons by finite displacements in r²SCAN+rVV10", "program": "Our DFT code for the forces and phonopy 4.13 for the interpolation, with our own scripts for the force constants and sums", "known_error": "In our tests of r²SCAN, 11 of 136 crystals with a measured structure had an imaginary mode, and in 7 crystals whose lowest mode was at 20i to 73i cm⁻¹, VASP's lay within 9 cm⁻¹ of it."}, "notes": ["The LO–TO splitting is from Born charges and ε∞ found by perturbation theory in our DFT code with r²SCAN.", "The zone's boundary is listed only where a wave doubles the cell.", "A negative frequency is an imaginary one.", "Wavevectors q are in the reciprocal axes of the conventional cell.", "The remaining notes are on the crystal's structure and ground state.", "The gap in r²SCAN+rVV10 is typically 20 to 30% too narrow, by our tests."], "caution": "Some of these results are doubtful; see the notes after them.", "structure": {"cell": {"a": 4.998, "c": 19.024}, "sites": [["Be", "4a", 0.01, 0.01, 0], ["H", "8b", 0.0075, 0.1623, 0.1851], ["H", "8b", 0.018, 0.4378, 0.3543], ["P", "8b", 0.0036, 0.4411, 0.1752], ["O", "8b", 0.0565, 0.2197, 0.9362], ["O", "8b", 0.0617, 0.7113, 0.9715]], "relaxed_in": "r²SCAN+rVV10", "starting_structure": "a measured one from the Crystallography Open Database"}, "values": {"has_imaginary_modes": null, "highest_frequency_cm-1": 2483, "optical_frequencies_at_gamma_cm-1": [34, 43, 50, 51, 54, 54, 64, 64, 72, 80, 100, 100, 102, 114, 120, 120, 129, 129, 131, 133, 134, 165, 166, 166, 166, 168, 186, 186, 209, 221, 239, 239, 243, 270, 272, 272, 276, 326, 333, 333, 340, 372, 374, 374, 374, 466, 482, 485, 485, 512, 518, 518, 524, 692, 692, 692, 692, 709, 731, 731, 733, 736, 736, 738, 738, 818, 820, 823, 823, 832, 835, 842, 842, 935, 936, 936, 937, 946, 946, 946, 946, 1078, 1078, 1079, 1080, 1081, 1085, 1085, 1088, 1102, 1119, 1120, 1120, 1122, 1123, 1126, 1126, 1130, 1137, 1137, 1138, 1139, 1150, 1150, 1154, 1160, 1160, 1161, 1161, 1162, 1173, 1173, 1173, 2448, 2448, 2448, 2449, 2451, 2453, 2453, 2454, 2478, 2478, 2478, 2478, 2478, 2483, 2483, 2483], "frequencies_at_zone_boundary_cm-1": {"M": [-16, -16, -12, -12, 59, 59, 59, 59, 73, 73, 90, 90, 100, 100, 115, 115, 149, 149, 153, 153, 172, 172, 179, 179, 209, 209, 217, 217, 225, 225, 231, 231, 279, 279, 279, 279, 311, 311, 312, 312, 319, 319, 320, 320, 356, 356, 357, 357, 419, 419, 419, 419, 505, 505, 505, 505, 699, 699, 699, 699, 731, 731, 731, 731, 770, 770, 771, 771, 827, 827, 830, 830, 834, 834, 837, 837, 940, 940, 940, 940, 942, 942, 943, 943, 1079, 1079, 1081, 1081, 1081, 1081, 1085, 1085, 1101, 1101, 1103, 1103, 1106, 1106, 1106, 1106, 1135, 1135, 1136, 1136, 1142, 1142, 1143, 1143, 1170, 1170, 1171, 1171, 1251, 1251, 1252, 1252, 2448, 2448, 2448, 2448, 2452, 2452, 2452, 2452, 2478, 2478, 2478, 2478, 2479, 2479, 2479, 2479], "A": [-14, -14, -14, -14, 59, 59, 59, 59, 80, 80, 80, 80, 110, 110, 110, 110, 151, 151, 151, 151, 176, 176, 176, 176, 213, 213, 213, 213, 229, 229, 229, 229, 279, 279, 279, 279, 311, 311, 311, 311, 319, 319, 319, 319, 356, 356, 356, 356, 419, 419, 419, 419, 505, 505, 505, 505, 699, 699, 699, 699, 731, 731, 731, 731, 770, 770, 770, 770, 828, 828, 828, 828, 835, 835, 835, 835, 940, 940, 940, 940, 942, 942, 942, 942, 1079, 1079, 1079, 1079, 1084, 1084, 1084, 1084, 1102, 1102, 1102, 1102, 1106, 1106, 1106, 1106, 1136, 1136, 1136, 1136, 1143, 1143, 1143, 1143, 1171, 1171, 1171, 1171, 1251, 1251, 1251, 1251, 2448, 2448, 2448, 2448, 2452, 2452, 2452, 2452, 2478, 2478, 2478, 2478, 2479, 2479, 2479, 2479], "R": [4, 4, 25, 25, 51, 51, 63, 63, 70, 70, 80, 80, 88, 88, 102, 102, 119, 119, 132, 132, 162, 162, 165, 165, 175, 175, 192, 192, 226, 226, 228, 228, 239, 239, 241, 241, 295, 295, 305, 305, 328, 328, 328, 328, 351, 351, 359, 359, 452, 452, 454, 454, 508, 508, 513, 513, 702, 702, 702, 702, 713, 713, 720, 720, 763, 763, 770, 770, 820, 820, 825, 825, 837, 837, 839, 839, 936, 936, 941, 941, 941, 941, 946, 946, 1072, 1072, 1083, 1083, 1086, 1086, 1088, 1088, 1097, 1097, 1105, 1105, 1115, 1115, 1117, 1117, 1135, 1135, 1136, 1136, 1140, 1140, 1141, 1141, 1161, 1161, 1161, 1161, 1229, 1229, 1239, 1239, 2448, 2448, 2449, 2449, 2452, 2452, 2452, 2452, 2478, 2478, 2478, 2478, 2479, 2479, 2480, 2480], "X": [6, 6, 26, 26, 50, 50, 62, 62, 72, 72, 80, 80, 88, 88, 102, 102, 118, 118, 133, 133, 161, 161, 166, 166, 176, 176, 192, 192, 226, 226, 228, 228, 239, 239, 241, 241, 295, 295, 305, 305, 328, 328, 328, 328, 352, 352, 359, 359, 452, 452, 454, 454, 508, 508, 513, 513, 702, 702, 703, 703, 713, 713, 720, 720, 763, 763, 770, 770, 820, 820, 825, 825, 837, 837, 839, 839, 936, 936, 941, 941, 941, 941, 946, 946, 1072, 1072, 1084, 1084, 1086, 1086, 1088, 1088, 1097, 1097, 1105, 1105, 1115, 1115, 1117, 1117, 1135, 1135, 1137, 1137, 1140, 1140, 1141, 1141, 1161, 1161, 1161, 1161, 1229, 1229, 1239, 1239, 2448, 2448, 2449, 2449, 2452, 2452, 2452, 2452, 2478, 2478, 2479, 2479, 2479, 2479, 2480, 2480], "Z": [21, 21, 25, 25, 31, 31, 52, 52, 68, 68, 69, 69, 86, 86, 104, 104, 116, 116, 126, 126, 130, 130, 134, 134, 165, 165, 166, 166, 177, 177, 198, 198, 231, 231, 243, 243, 271, 271, 275, 275, 328, 328, 338, 338, 373, 373, 374, 374, 483, 483, 488, 488, 514, 514, 522, 522, 692, 692, 692, 692, 730, 730, 732, 732, 736, 736, 739, 739, 819, 819, 828, 828, 839, 839, 845, 845, 935, 935, 936, 936, 946, 946, 946, 946, 1078, 1078, 1079, 1079, 1083, 1083, 1088, 1088, 1119, 1119, 1121, 1121, 1124, 1124, 1127, 1127, 1137, 1137, 1138, 1138, 1146, 1146, 1153, 1153, 1160, 1160, 1162, 1162, 1173, 1173, 1173, 1173, 2448, 2448, 2449, 2449, 2452, 2452, 2453, 2453, 2478, 2478, 2478, 2478, 2483, 2483, 2483, 2483]}, "dispersion_cm-1": {"(ζ, 0, 0)": {"ζ = 0": [0, 0, 0, 34, 43, 50, 51, 54, 55, 64, 64, 72, 80, 100, 100, 102, 114, 120, "…", 2478, 2479, 2483, 2483, 2483], "ζ = 1/4*": [12, 21, 31, 35, 41, 45, 50, 63, 64, 69, 73, 82, 89, 97, 105, "…", 2478, 2479, 2481, 2481, 2482], "ζ = 5/12*": [-16, 15, 24, 34, 47, 51, 57, 65, 68, 73, 80, 82, 82, 95, 97, "…", 2478, 2478, 2479, 2479, 2479, 2479, 2479, 2480], "ζ = 1/2": [6, 6, 26, 26, 50, 50, 62, 62, 72, 72, 80, 80, 88, 88, 102, 102, 118, 118, 133, 133, 161, 161, 166, 166, 176, 176, 192, 192, 226, 226, "…", 2452, 2452, 2478, 2478, 2479, 2479, 2479, 2479, 2480, 2480]}, "(ζ, ζ, 0)": {"ζ = 0": [0, 0, 0, 34, 43, 50, 51, 54, 55, 64, 64, 72, 80, 100, 100, 102, 114, 120, "…", 2478, 2479, 2483, 2483, 2483], "ζ = 1/4*": [-24, 18, 24, 29, 47, 49, 58, 68, 73, 77, 92, 98, 99, 111, 114, "…", 2479, 2479, 2480, 2480, 2481], "ζ = 1/3": [-21, 6, 10, 18, 56, 61, 64, 67, 70, 80, 88, 93, 96, 101, 114, "…", 2478, 2479, 2479, 2479, 2480], "ζ = 1/2": [-16, -16, -12, -12, 59, 59, 59, 59, 73, 73, 90, 90, 100, 100, 115, 115, 149, 149, 153, 153, 172, 172, 179, 179, 209, 209, 217, 217, 225, 225, "…", 2452, 2452, 2452, 2452, 2478, 2478, 2478, 2478, 2479, 2479, 2479, 2479]}, "(0, 0, ζ)": {"ζ = 0": [0, 0, 0, 34, 43, 51, 52, 54, 54, 64, 64, 72, 83, 100, 100, 102, 114, 120, 120, 129, 129, 133, "…", 2454, 2478, 2478, 2478, 2478, 2483, 2483, 2483, 2483], "ζ = 1/4*": [11, 12, 16, 30, 39, 44, 46, 58, 63, 63, 68, 71, 84, 93, 103, "…", 2478, 2478, 2483, 2483, 2483, 2483], "ζ = 1/2": [21, 21, 25, 25, 31, 31, 52, 52, 68, 68, 69, 69, 86, 86, 104, 104, 116, 116, 126, 126, 130, 130, 134, 134, 165, 165, 166, 166, 177, 177, "…", 2453, 2453, 2478, 2478, 2478, 2478, 2483, 2483, 2483, 2483]}}, "density_of_states": {"bin_width_cm-1": 200, "percent_of_modes": [20, 15, 6, 9, 12, 21, 3, 0, 0, 0, 0, 0, 12], "percent_imaginary": 1.2}, "mean_frequency_cm-1": null, "zero_point_energy_meV_per_atom": null, "vibrational_entropy_J_per_K_mol_atoms": null, "isochoric_heat_capacity_J_per_K_mol_atoms": null}, "ground_state": {"method": "r²SCAN+rVV10", "program": "our DFT code", "energy_above_hull_meV_per_atom": 32, "magnetic_order": "none"}, "notes_on_the_results": {"notes": ["The force constants are from frozen waves at 6 distinct wavevectors, on a superlattice that is at least 9 Å across. One more wave was calculated, where the interpolation was imaginary. One further wave was calculated apart, and the interpolation doesn't use it.", "It isn't settled whether any mode is imaginary. The lowest calculated mode is 21i cm⁻¹ at q = (1/3, 1/3, 0). That mode's stiffness is within the calculation's noise of zero. It has 70% of its kinetic energy on O and 24% on P. O moves furthest.", "The optical frequencies at Γ are without the shift of the longitudinal modes, which takes none above the highest.", "The sums over the modes don't count as values, since they need every mode to be real, which is in doubt. With every imaginary mode, which is 1.2% of all, taken as a real one of the same size, the sums over the zone give a mean frequency of 842 cm⁻¹, a zero-point energy of 156.6 meV per atom, and at 298 K an entropy of 14.3 and a heat capacity of 11.8 J/(K·mol of atoms). The lowest gap in the spectrum runs from 312 to 319 cm⁻¹.", "The dispersion's lines are in the reciprocal axes of the conventional cell, and run from Γ up to the wave that doubles the primitive cell. A point with * is interpolated, which is least sure for the lowest branches, and can make a real mode imaginary. At ζ = 0 the longitudinal modes have their shift for that direction. On a superlattice under 10 Å across, a low mode with * can be off by half or more, as one was in our test of HfVGe. A mode with * that lies below the lowest calculated one may be the interpolation's own error. Here the interpolation may well make the lowest modes too soft. Only the lowest and the highest modes are listed, and … stands for the rest.", "The remaining notes are on the crystal's structure and ground state.", "Its volume ends 6% smaller than in the measured structure from which it began. The calculation leaves out thermal and zero-point expansion."]}, "run_times": {"this_property": ["Our DFT code, r²SCAN+rVV10 single point, 253 runs: from 13 s (44 atoms, 64 k-points) to 57 s (220 atoms, 6 k-points) on 16 vCPUs, summing to 2.3 h.", "Our DFT code, r²SCAN+rVV10 single point, 2 runs (44 atoms): 44 s (30 k-points) and 46 s (36 k-points) on 4 vCPUs (AMD EPYC).", "Our DFT code, r²SCAN DFPT permittivity and Born charges with their ground state (44 atoms, 32 k-points, further k-points of its own for the field's response): 13 s on 16 vCPUs (AMD EPYC).", "phonopy, phonon spectrum and thermal properties from given force constants (44 atoms): 7 s on 4 vCPUs (AMD EPYC).", "phonopy, phonon density of states from given force constants (44 atoms): 3 s on 4 vCPUs (AMD EPYC).", "phonopy, phonon dispersion from given force constants (44 atoms): 2 s on 4 vCPUs (AMD EPYC).", "Together these used 37 vCPU-hours."]}}